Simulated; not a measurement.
{"defect": "a vacancy of O", "place": "5.7 Å from the electrode's outer plane at interface 1, in the amorphous HfO₂", "stack": "amorphous HfO₂ between TaN(001) electrodes", "series": ["A vacancy of O, in a stack of amorphous HfO₂ between TaN(001) electrodes, by its depth"], "model": "The clean cell has 301 atoms and an area of 126 Å², with sides of 11.2 and 11.2 Å. It repeats the electrode and the oxide with no vacuum, so it's a shorted capacitor with two interfaces, whose outer planes of metal are 18.6 Å apart. The electrode is 5 atomic planes of stoichiometric rock-salt TaN(001). It has r²SCAN's lattice. The oxide has its exact formula, with no further oxygen for the electrode. So thin a glass lies partly in layers along the electrodes. The learned potential PET-MAD melted the oxide and cooled it over 19 ps to its bulk's density, with springs that kept the electrode whole and the layers from mixing. r²SCAN took the lowest of 3 such stacks, moved oxygen between its faces and its middle to let out a frozen charge, tried 28 local disturbances on it (none of the last round lowered it by over 0.06 eV), and relaxed its atoms and period. It is one model, and a real interface has many structures. A barrier comes from a straight line through the oxide's inner potentials, extended towards the metal, though in a glass they can bend. ", "method": "Plane-wave PAW DFT, with waves that fade out about a cutoff of 510 eV and end at 561, a shifted 2×2×1 k-mesh and 0.2 eV of Gaussian smearing, extrapolated to none. The meta-GGA r²SCAN and the screened hybrid HSE06 each relaxed all the atoms, and the meta-GGA LAK is a single point on r²SCAN's structures. Each functional's last run had a search for lower electronic states, and a free spin unless a note says otherwise. A hybrid gives the oxide the widest gap of these, and is the least suited to the metal. The learned potential PET-MAD relaxed 11 starts at this site. r²SCAN relaxed 3 of the resulting forms and the unrelaxed site, and then the lowest with its ions moved as for a higher and a lower charge. HSE06 began from r²SCAN's lowest, from any near rival of another charge, from the unrelaxed site, and with those moves if a level lay near the Fermi level. Before r²SCAN's lowest form was chosen, another learned potential relaxed 64 distortions of the best so far, and r²SCAN relaxed 1 of the new forms that it gave. The lattice is the clean stack's. Every formation energy includes r²SCAN's step to a 4×4×1 mesh, which is −0.00 eV. The oxide's band edges are its bulk's in the same functional, lined up by the potential at its inner atoms. A glass's lie in the tails of its bands. The cell is neutral, so any charge on the defect comes from the electrodes, whose Fermi level sets it. Every value is for this cell's 8.0 × 10¹³ defects per cm², with no correction to a lone defect. Inside the oxide that density favours smaller charges, lowers a positive defect's levels and raises a negative one's. No value has vibrations or temperature.", "known_errors": "Against 10 measured barriers for electrons, in stacks with stoichiometric interfaces, HSE06 was 1.34 eV off on average (42% of their size), mostly too low. That failed our check, as it did no better between like cases than predicting no change. Against 8 measured barriers for electrons, in stacks with oxidised interfaces, HSE06 was 0.80 eV off on average (25% of their size), mostly too low. That failed our check, as it did no better between like cases than predicting no change. A defect's shift of the barrier had the measured sign in 9 of 9 cases in HSE06, as a median over sites, though 7 of those medians were under 0.1 eV. No formation energy or size of a shift was checked. Where this model's barriers differ from a real gate's, a defect inside the oxide can take another charge there, and its energy differs by about its charge times that. In r²SCAN, doubling the cell's area (at one k-point) lowered the formation energies of charged defects inside the oxide by 0.07 to 0.21 eV in HfO₂ (four cases, averaging 3.5% of their mean size) and by 0.4 to 0.5 eV in SiO₂ (three, 23%). It moved two in amorphous Al₂O₃ by −0.1 and +0.7 eV, the second of which had rebuilt the small cell's glass, and two at an interface by up to 0.06 eV. A harder search, from other random starts, agreed within 0.02 eV in 22 of 23 sampled cases, and lowered one O vacancy in a glass by 1.4 eV (23%). Both used only PET-MAD. Further starts from another learned potential lowered 5 of 50 cases by over 0.1 eV, by a median of 0.4 eV (19%) and up to 4.8, and the method says whether this case had those. No search annealed, so a lower form can still be missed, above all in a glass.", "conventions": "A formation energy exchanges atoms with O₂ molecules. Edges and peaks count from the Fermi level, and the near atoms' places from the defect, with z rising through the oxide from interface 1 to 2. The barrier runs from the Fermi level to the oxide's conduction edge, and HSE06's is for its own relaxed stack. The bands' shift fades towards a far electrode because the two are shorted. A peak is one in the density of Kohn–Sham states on the oxide's atoms near the defect, between −5 and +2.8 eV, and isn't a charge transition level. An orbital of both spins that lay wholly on those atoms would count as two states. The defect's charge state counts from the clean site, and is inferred from the count of electrons, the spin and the electrode's gain of Bader electrons, where those agree. Other charge states are given if they were found within 0.7 eV in r²SCAN, or 0.35 in HSE06. The electrode's gain is a tenth to four fifths of the charge, since the oxide's polarisation offsets part of it, and its outer layer can take part. The energy of moving this site's O atom elsewhere is the vacancy's formation energy plus that of the O in its new place, in a separate cell with r²SCAN's structure, so the two don't interact. A negative scavenging energy means that the electrode's interior would take it. An O that is added at the interface often takes another's site and pushes that one along it or into the oxide, so its energy depends on this model's structure.", "the_site_in_the_clean_stack_in_r²SCAN": [{"atom": "O258", "bonds_angstrom": ["Hf 2.00", "Hf 2.20", "Hf 2.22", "Hf 2.36"], "bader_charge": -1.36}], "formation_energy_eV": {"HSE06": 5.92, "LAK": 6.08, "r²SCAN": 6.21}, "inferred_charge_state": {"HSE06": "0", "LAK": "0", "r²SCAN": "0"}, "scavenging_energies_eV": {"between the electrode's inner atoms": {"HSE06": 5.39, "LAK": 4.97, "r²SCAN": 5.18}, "in a vacancy of N that the electrode already has": {"HSE06": 4.39, "LAK": 4.69, "r²SCAN": 4.29}}, "moving_its_O_to_the_nearer_interface_eV": {"HSE06": 0.88, "LAK": 0.81, "r²SCAN": 0.91}, "agreement_of_the_functionals": {"formation_energy": "the same sign in all, with a spread of 0.29 eV, or 5% of its mean size"}, "relaxed_structure": {"HSE06": {"bonds_angstrom": {"Hf185": {"O238": 2.1, "O134": 2.11, "O144": 2.13, "O228": 2.14, "O252": 2.15, "O229": 2.18}, "Hf284": {"O161": 2.02, "O139": 2.03, "O231": 2.1, "O295": 2.17, "O163": 2.24, "O212": 2.4}, "Hf206": {"O236": 2.08, "O163": 2.09, "O276": 2.13, "O188": 2.15, "O250": 2.16, "O134": 2.3}, "Hf186": {"O161": 2.02, "O205": 2.08, "O229": 2.13, "O252": 2.14, "O135": 2.2, "O276": 2.22, "O171": 2.47, "O233": 2.73}}, "distances_across_the_vacancy_angstrom": {"Hf185–Hf186": {"now": 3.25, "clean": 3.21}, "Hf284–Hf186": {"now": 3.52, "clean": 3.33}, "Hf185–Hf206": {"now": 3.21, "clean": 3.34}, "Hf284–Hf206": {"now": 3.53, "clean": 3.54}, "Hf206–Hf186": {"now": 3.6, "clean": 3.63}, "Hf185–Hf284": {"now": 3.86, "clean": 4.0}}, "new_bonds_between_host_atoms_angstrom": {"O171–Hf186": 2.47}, "broken_bonds_angstrom": {"Hf166–O229": 3.14}, "largest_move_of_a_host_atom_angstrom": {"within 5 Å": 0.5, "beyond": 0.17}, "near_atoms_angstrom": {"Hf185": [-0.42, 0.39, 1.79], "O229": [-1.9, -0.75, 0.67], "Hf284": [-0.53, 0.43, -2.07], "Hf206": [2.22, -0.19, 0.06], "O161": [-0.18, -1.53, -1.7], "O163": [1.6, 0.93, -1.6], "Hf186": [-0.65, -2.36, 0.08], "O276": [1.52, -2.16, 0.48], "O252": [-0.37, -1.74, 2.11], "O134": [1.61, 0.05, 2.26], "O295": [-0.55, 2.43, -1.23], "O139": [-2.43, 0.82, -1.46], "O228": [-1.91, 1.87, 1.4], "Hf280": [1.39, 2.82, -0.55], "O188": [2.76, 1.8, 0.66], "O238": [0.24, 2.14, 2.76], "Hf251": [-3.63, -0.52, -0.35], "O250": [3.2, -1.41, -1.43], "O144": [-1.78, -0.15, 3.34], "O233": [-2.85, -2.24, -1.53], "O231": [0.13, 1.62, -3.67], "O212": [-1.68, -0.99, -3.63], "O135": [-2.34, -3.31, 1.11], "O236": [4.12, -0.5, 0.86], "O205": [-0.84, -4.0, -1.19], "O171": [0.28, -4.33, 1.26]}}, "r²SCAN": {"bonds_angstrom": {"Hf185": {"O238": 2.09, "O144": 2.11, "O134": 2.11, "O228": 2.14, "O252": 2.15, "O229": 2.19}, "Hf284": {"O161": 2.02, "O139": 2.04, "O231": 2.09, "O295": 2.18, "O163": 2.26, "O212": 2.37}, "Hf206": {"O236": 2.08, "O163": 2.09, "O276": 2.13, "O250": 2.16, "O188": 2.17, "O134": 2.27}, "Hf186": {"O161": 2.01, "O205": 2.08, "O229": 2.12, "O252": 2.13, "O135": 2.21, "O276": 2.23, "O233": 2.63, "O171": 2.68}}, "distances_across_the_vacancy_angstrom": {"Hf185–Hf186": {"now": 3.21, "clean": 3.21}, "Hf284–Hf186": {"now": 3.46, "clean": 3.32}, "Hf185–Hf206": {"now": 3.22, "clean": 3.33}, "Hf284–Hf206": {"now": 3.56, "clean": 3.55}, "Hf206–Hf186": {"now": 3.58, "clean": 3.64}, "Hf185–Hf284": {"now": 3.87, "clean": 4.0}}, "new_bonds_between_host_atoms_angstrom": {"O171–Hf186": 2.68}, "broken_bonds_angstrom": {"Hf166–O229": 3.08}, "largest_move_of_a_host_atom_angstrom": {"within 5 Å": 0.42, "beyond": 0.15}}}, "other_minima_without_the_electronic_search": {"r²SCAN": [{"eV_higher": 0.31}]}, "electrons": {"HSE06": {"oxide_edges_nearest_the_defect_in_the_clean_stack_eV": {"valence": -4.31}, "those_edges_as_the_layer_of_defects_shifts_them_eV": {"valence": -4.33, "conduction": 1.23}, "peaks_that_it_adds_in_that_gap": [{"eV": -1.33, "state": "filled", "states_on_the_near_atoms": 1.7, "mostly_on": ["Hf185", "Hf206", "Hf284"]}, {"eV": 0.82, "state": "empty", "states_on_the_near_atoms": 1.1, "mostly_on": ["Hf185", "Hf280", "Hf206"]}], "bader_electrons_gained_by_the_electrode": 0.03, "bader_charges": {"Hf185": 2.06, "Hf284": 2.65, "Hf206": 2.41, "Hf186": 2.68}, "their_changes_from_the_clean_stack": {"Hf185": -0.66, "Hf284": -0.13, "Hf206": -0.34, "Hf186": -0.05}, "spin_on_the_near_atoms_muB": 0.0, "shift_of_the_oxide's_bands_eV_by_distance_from_that_interface": {"4 Å": -0.01, "8 Å": -0.02, "10 Å": -0.02, "12 Å": -0.02, "15 Å": 0.0}}, "LAK": {"oxide_edges_nearest_the_defect_in_the_clean_stack_eV": {"valence": -3.69}, "those_edges_as_the_layer_of_defects_shifts_them_eV": {"valence": -3.71, "conduction": 0.87}, "peaks_that_it_adds_in_that_gap": [{"eV": -1.26, "state": "filled", "states_on_the_near_atoms": 1.7, "mostly_on": ["Hf185", "Hf206", "Hf284"]}, {"eV": 0.51, "state": "empty", "states_on_the_near_atoms": 1.2, "mostly_on": ["Hf185", "Hf280", "Hf206"]}], "bader_electrons_gained_by_the_electrode": 0.02, "bader_charges": {"Hf185": 1.97, "Hf284": 2.65, "Hf206": 2.47, "Hf186": 2.67}, "their_changes_from_the_clean_stack": {"Hf185": -0.75, "Hf284": -0.13, "Hf206": -0.29, "Hf186": -0.07}, "spin_on_the_near_atoms_muB": 0.0, "shift_of_the_oxide's_bands_eV_by_distance_from_that_interface": {"4 Å": -0.01, "8 Å": -0.06, "10 Å": -0.05, "12 Å": -0.04, "15 Å": -0.02}}, "r²SCAN": {"oxide_edges_nearest_the_defect_in_the_clean_stack_eV": {"valence": -3.56}, "those_edges_as_the_layer_of_defects_shifts_them_eV": {"valence": -3.58, "conduction": 0.87}, "peaks_that_it_adds_in_that_gap": [{"eV": -1.09, "state": "filled", "states_on_the_near_atoms": 1.7, "mostly_on": ["Hf185", "Hf206", "Hf284"]}, {"eV": 0.49, "state": "empty", "states_on_the_near_atoms": 1.1, "mostly_on": ["Hf185", "Hf280", "Hf206"]}], "bader_electrons_gained_by_the_electrode": 0.01, "bader_charges": {"Hf185": 2.0, "Hf284": 2.59, "Hf206": 2.4, "Hf186": 2.61}, "their_changes_from_the_clean_stack": {"Hf185": -0.67, "Hf284": -0.14, "Hf206": -0.3, "Hf186": -0.08}, "spin_on_the_near_atoms_muB": 0.0, "shift_of_the_oxide's_bands_eV_by_distance_from_that_interface": {"4 Å": -0.01, "8 Å": -0.05, "10 Å": -0.04, "12 Å": -0.04, "15 Å": -0.02}}}, "run_times": ["search of the defect's forms with the learned potential PET-MAD, 5 runs (300 to 302 atoms): 211 to 529 s each on 16 vCPUs (AMD EPYC, Intel Xeon).", "relaxation with r²SCAN, 26 runs (300 to 302 atoms): 140 to 3,661 s each on 32 vCPUs (AMD EPYC, Intel Xeon).", "single point with r²SCAN, 12 runs (300 to 302 atoms): 437 to 3,519 s each on 32 vCPUs (AMD EPYC, Intel Xeon).", "relaxations with a learned potential, and not DFT, 5 runs (300 to 302 atoms): 11 to 16 s each on one shared H100.", "single point with HSE06, 5 runs (300 to 302 atoms): 286 to 391 s each on one H200.", "relaxation with HSE06, 5 runs (300 to 301 atoms): 71 to 256 s each on one H100.", "single point with HSE06, 2 runs (300 to 302 atoms): 341 to 387 s each on one H100.", "single point with LAK, 6 runs (300 to 302 atoms): 1,322 to 4,675 s each on 32 vCPUs (AMD EPYC, Intel Xeon).", "survey of an interstitial's places with the learned potential PET-MAD, 2 runs (302 atoms): 154 to 174 s each on 16 vCPUs (AMD EPYC, Intel Xeon).", "single point with PBEsol, 5 runs (300 to 302 atoms): 747 to 2,204 s each on 32 vCPUs (AMD EPYC, Intel Xeon)."]}